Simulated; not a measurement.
{"material": "amorphous Si₀.₈Sr₀.₂O₁.₈ on GaN", "family": "amorphous insulators on GaN and silicon carbide", "design": {"channel": "GaN", "host": "Si", "guest": "Sr", "share": 0.2, "nitrogen": 0}, "what": "one cell of amorphous Si₀.₈Sr₀.₂O₁.₈", "formula": "Sr8O72Si32", "method": "Quenched from the melt with the learned potential PET-MAD, which also gave the vibrations, and relaxed with its cell in r²SCAN (our DFT code). The gap with vibrations is from one snapshot, so its difference from the gap at rest is noisy. A gap is at Γ. It passes over one filled level for every 20 anions, and up to as many empty ones that are spread over fewer than ten atoms. The optical permittivity is from r²SCAN in VASP.", "check_against_measurements": {"summary": "Barriers for holes were compared with 18 photoemission values from three groups, mostly of simple oxides on GaN. A change of insulator within one group's values was 0.63 eV off, against 1.03 eV for predicting no change, but among the metal oxides alone it was hardly better than predicting no change. Barriers for electrons failed the same check (1.6 eV off, no better than no change), and oxynitrides, the interface's own dipole and the other properties are unchecked.", "properties": {"barrier for holes": {"bar": "missed, with an error in a change of 0.63 eV, where 0.5 was allowed and predicting no change gives 1.03", "least_change_taken_as_resolved": "0.65 eV"}}, "failed": {"barrier for electrons": "an error in a change of 1.63 eV, against a bar of 0.50 and 1.60 for predicting no change"}}, "known_limit": "Against 12 measured cases on GaN and SiC, ten of this method's conduction edges were within about 0.8 eV, as often high as low. MgO's was about 3 eV too low, and that of an oxide of Al and Ti 1.5 eV too high. So a change in the barrier for electrons between insulators was no better than predicting none.", "caveats": ["By our own rule, a cell is partly crystallised if its cations' strongest Bragg peak is over half a perfect crystal's. Glassy ones have 0.15 to 0.4 of it, and some lie between.", "The hybrid's gaps of these glasses can miss those of real films by about 2 eV either way. Silica's is 9.9 eV against a measured 8.9 (Afanas'ev and Stesmans, 2000), and MgO's barriers on GaN are 2.3 eV for holes and 0.1 for electrons, against a measured 1.2 and 2.8 (Supardan and colleagues, 2019)."], "quench_ps": 13.8, "partly_crystallised": false, "density_g_cm3": 2.584, "optical_permittivity_zz": 2.221, "gap_ev": {"r2scan": 4.832, "hse06": 5.861, "dielectric_dependent_pbe0": 8.582, "dielectric_dependent_pbe0_with_vibrations": 8.279}, "cations": {"Si": {"anions_around": 4.0, "median_bond_angstrom": 1.625}, "Sr": {"anions_around": 6.625, "median_bond_angstrom": 2.593}}, "largest_force_left_ev_angstrom": 0.058, "structure_from_learned_potential": {"lattice_angstrom": [[12.102, 0.0, 0.0], [0.0, 12.102, 0.0], [0.0, 0.0, 12.102]], "sites_fractional": [["Sr", 0.1736, 0.8552, 0.1776], ["Si", 0.7537, 0.5387, 0.2348], ["O", 0.6086, 0.0468, 0.2944], ["Si", 0.7394, 0.5527, 0.6463], ["O", 0.3106, 0.287, 0.4979], ["O", 0.0947, 0.9877, 0.5302], ["Sr", 0.5357, 0.3931, 0.3859], ["Si", 0.6476, 0.7478, 0.3518], ["Sr", 0.3537, 0.9497, 0.6124], ["O", 0.5051, 0.6705, 0.8024], ["Si", 0.4073, 0.828, 0.3749], ["O", 0.0025, 0.0777, 0.9841], ["O", 0.3478, 0.708, 0.9385], ["O", 0.3681, 0.265, 0.0827], ["O", 0.3463, 0.0662, 0.1837], ["O", 0.3167, 0.7954, 0.4674], ["O", 0.8806, 0.6618, 0.8915], ["O", 0.9163, 0.6935, 0.3854], ["O", 0.2735, 0.8859, 0.7957], ["Sr", 0.1018, 0.7862, 0.4658], ["O", 0.5041, 0.8072, 0.6427], ["O", 0.6533, 0.9769, 0.0988], ["O", 0.9299, 0.4504, 0.9131], ["Si", 0.1338, 0.0471, 0.4192], ["O", 0.8813, 0.5705, 0.2153], ["Si", 0.2548, 0.496, 0.7805], ["O", 0.0584, 0.9785, 0.8026], ["O", 0.6588, 0.8415, 0.8044], ["O", 0.0201, 0.3256, 0.76], ["O", 0.4583, 0.9494, 0.4181], ["O", 0.7162, 0.0236, 0.6942], ["Si", 0.2685, 0.8128, 0.9163], ["Sr", 0.9278, 0.9656, 0.6206], ["Si", 0.0507, 0.1845, 0.0559], ["O", 0.8178, 0.0256, 0.2278], ["O", 0.0769, 0.1704, 0.4004], ["Si", 0.585, 0.7529, 0.7296], ["Si", 0.7897, 0.3165, 0.3651], ["O", 0.7753, 0.2305, 0.2655], ["Si", 0.3141, 0.4097, 0.5522], ["Si", 0.8357, 0.5426, 0.8753], ["Sr", 0.4472, 0.9324, 0.106], ["O", 0.6683, 0.6605, 0.6769], ["O", 0.2369, 0.4955, 0.4782], ["O", 0.4607, 0.1685, 0.4056], ["O", 0.6782, 0.8441, 0.2618], ["Si", 0.1366, 0.8694, 0.7821], ["O", 0.0444, 0.5118, 0.3519], ["O", 0.518, 0.7454, 0.3842], ["Si", 0.5025, 0.2821, 0.0951], ["Si", 0.0164, 0.2603, 0.4758], ["O", 0.1022, 0.8184, 0.6692], ["O", 0.1156, 0.9635, 0.3208], ["O", 0.266, 0.0818, 0.4417], ["Si", 0.6953, 0.9706, 0.2275], ["Si", 0.2947, 0.1833, 0.1631], ["O", 0.1482, 0.4591, 0.8591], ["Si", 0.1003, 0.4975, 0.4746], ["Si", 0.62, 0.4884, 0.0109], ["O", 0.7717, 0.1542, 0.0588], ["Si", 0.9837, 0.6184, 0.2928], ["O", 0.6774, 0.6304, 0.2961], ["O", 0.9791, 0.1916, 0.5875], ["O", 0.3669, 0.5046, 0.8584], ["O", 0.7079, 0.2938, 0.4712], ["O", 0.4337, 0.4636, 0.5387], ["O", 0.9177, 0.1385, 0.7851], ["O", 0.7128, 0.5011, 0.9154], ["O", 0.2816, 0.8943, 0.0157], ["O", 0.2339, 0.614, 0.7275], ["Si", 0.0395, 0.3831, 0.8803], ["Si", 0.9565, 0.0387, 0.866], ["O", 0.6655, 0.4415, 0.6225], ["O", 0.623, 0.2232, 0.6545], ["O", 0.6873, 0.5072, 0.1252], ["O", 0.6226, 0.0632, 0.5076], ["O", 0.9118, 0.3089, 0.4097], ["Si", 0.935, 0.2433, 0.7032], ["O", 0.1702, 0.1701, 0.1088], ["Si", 0.4348, 0.6127, 0.8994], ["Si", 0.3266, 0.1947, 0.4032], ["O", 0.5503, 0.16, 0.0495], ["Si", 0.6591, 0.091, 0.0236], ["O", 0.8497, 0.9547, 0.8539], ["Si", 0.8388, 0.7056, 0.4941], ["O", 0.0602, 0.596, 0.5495], ["O", 0.9604, 0.192, 0.156], ["O", 0.135, 0.7852, 0.891], ["O", 0.5582, 0.3701, 0.0072], ["Si", 0.8361, 0.1513, 0.1777], ["O", 0.0549, 0.2893, 0.974], ["O", 0.5222, 0.5813, 0.9965], ["Si", 0.7181, 0.9609, 0.8143], ["O", 0.0784, 0.3694, 0.5162], ["O", 0.5355, 0.314, 0.2164], ["O", 0.2858, 0.2444, 0.2863], ["O", 0.7249, 0.7698, 0.457], ["Sr", 0.0223, 0.6457, 0.7366], ["O", 0.8211, 0.3013, 0.6699], ["O", 0.9002, 0.7786, 0.5834], ["Si", 0.6052, 0.0893, 0.6402], ["O", 0.8311, 0.5233, 0.7381], ["O", 0.0726, 0.7005, 0.2448], ["Si", 0.7049, 0.3147, 0.6071], ["O", 0.3648, 0.829, 0.2515], ["O", 0.7464, 0.4349, 0.3218], ["O", 0.4916, 0.0543, 0.6886], ["Sr", 0.3822, 0.6517, 0.5926], ["O", 0.2745, 0.4037, 0.6821], ["O", 0.8027, 0.5809, 0.5319], ["Si", 0.5362, 0.0569, 0.4061], ["O", 0.6571, 0.0436, 0.8999]]}, "structure_after_r2scan": {"lattice_angstrom": [[11.754, -0.078, -0.175], [-0.078, 12.015, 0.034], [-0.175, 0.034, 12.526]], "sites_fractional": [["Sr", 0.1632, 0.8953, 0.1917], ["Si", 0.7587, 0.5363, 0.241], ["O", 0.6376, 0.012, 0.3197], ["Si", 0.7291, 0.5549, 0.6498], ["O", 0.3579, 0.2861, 0.478], ["O", 0.1299, 0.0074, 0.5459], ["Sr", 0.5376, 0.4344, 0.3755], ["Si", 0.6478, 0.7339, 0.3549], ["Sr", 0.3374, 0.9441, 0.6171], ["O", 0.5309, 0.6758, 0.8354], ["Si", 0.4086, 0.8347, 0.378], ["O", 0.0087, 0.0921, 0.9804], ["O", 0.3363, 0.6727, 0.9263], ["O", 0.3803, 0.2682, 0.083], ["O", 0.293, 0.0649, 0.1428], ["O", 0.3104, 0.7967, 0.4582], ["O", 0.8544, 0.6807, 0.8376], ["O", 0.9038, 0.6844, 0.3953], ["O", 0.2743, 0.8803, 0.8335], ["Sr", 0.0972, 0.8102, 0.4561], ["O", 0.4662, 0.7884, 0.6636], ["O", 0.6481, 0.9588, 0.1158], ["O", 0.9613, 0.5011, 0.8891], ["Si", 0.1495, 0.0677, 0.433], ["O", 0.8784, 0.5936, 0.2132], ["Si", 0.2619, 0.4676, 0.7679], ["O", 0.0525, 0.9688, 0.8176], ["O", 0.6553, 0.851, 0.7816], ["O", 0.996, 0.3455, 0.7567], ["O", 0.4758, 0.9373, 0.4428], ["O", 0.7017, 0.0587, 0.721], ["Si", 0.2566, 0.7799, 0.9304], ["Sr", 0.9551, 0.9848, 0.6274], ["Si", 0.0388, 0.207, 0.0495], ["O", 0.8328, 0.0097, 0.2238], ["O", 0.1125, 0.2003, 0.4288], ["Si", 0.5725, 0.7486, 0.7336], ["Si", 0.7857, 0.2976, 0.3538], ["O", 0.7654, 0.2139, 0.2548], ["Si", 0.3276, 0.4007, 0.5398], ["Si", 0.8319, 0.5556, 0.8643], ["Sr", 0.4292, 0.9404, 0.1001], ["O", 0.6441, 0.6557, 0.6675], ["O", 0.2314, 0.4617, 0.4617], ["O", 0.4868, 0.1503, 0.3814], ["O", 0.7032, 0.8158, 0.2641], ["Si", 0.1386, 0.864, 0.7968], ["O", 0.045, 0.5239, 0.3437], ["O", 0.5121, 0.7401, 0.3672], ["Si", 0.5176, 0.2775, 0.1085], ["Si", 0.0152, 0.2685, 0.4844], ["O", 0.1213, 0.8294, 0.6763], ["O", 0.0953, 0.9909, 0.342], ["O", 0.2888, 0.0805, 0.4282], ["Si", 0.7096, 0.9463, 0.2347], ["Si", 0.287, 0.196, 0.1498], ["O", 0.1749, 0.4122, 0.8564], ["Si", 0.101, 0.5054, 0.4634], ["Si", 0.6314, 0.4799, 0.0217], ["O", 0.7744, 0.1316, 0.0577], ["Si", 0.98, 0.6356, 0.2982], ["O", 0.6751, 0.6064, 0.3199], ["O", 0.9929, 0.199, 0.5959], ["O", 0.3883, 0.4913, 0.8257], ["O", 0.6946, 0.2925, 0.4507], ["O", 0.434, 0.4835, 0.5326], ["O", 0.9272, 0.1411, 0.7798], ["O", 0.7384, 0.5083, 0.9483], ["O", 0.2684, 0.8354, 0.0427], ["O", 0.2118, 0.5822, 0.7273], ["Si", 0.0393, 0.3936, 0.8723], ["Si", 0.9544, 0.045, 0.8697], ["O", 0.6713, 0.4513, 0.5809], ["O", 0.5997, 0.2422, 0.6342], ["O", 0.6769, 0.5138, 0.1404], ["O", 0.6369, 0.065, 0.5237], ["O", 0.9042, 0.2607, 0.4071], ["Si", 0.9287, 0.2477, 0.6986], ["O", 0.1635, 0.23, 0.0965], ["Si", 0.4419, 0.5954, 0.894], ["Si", 0.3555, 0.1901, 0.3872], ["O", 0.5516, 0.1452, 0.0771], ["Si", 0.6534, 0.0702, 0.0369], ["O", 0.8374, 0.9709, 0.8664], ["Si", 0.8403, 0.7172, 0.5026], ["O", 0.0988, 0.6179, 0.5293], ["O", 0.9595, 0.193, 0.1538], ["O", 0.122, 0.7617, 0.8846], ["O", 0.5901, 0.3504, 0.0205], ["Si", 0.8375, 0.138, 0.1759], ["O", 0.0096, 0.3073, 0.9676], ["O", 0.5165, 0.5507, 0.996], ["Si", 0.7034, 0.9706, 0.8199], ["O", 0.0348, 0.3968, 0.5158], ["O", 0.5438, 0.3211, 0.225], ["O", 0.3026, 0.2368, 0.2755], ["O", 0.7128, 0.7584, 0.4673], ["Sr", 0.017, 0.6479, 0.7117], ["O", 0.8111, 0.2879, 0.6452], ["O", 0.9129, 0.8099, 0.5632], ["Si", 0.595, 0.1051, 0.6428], ["O", 0.7849, 0.4939, 0.7527], ["O", 0.064, 0.7323, 0.2652], ["Si", 0.695, 0.3184, 0.581], ["O", 0.3649, 0.8665, 0.2616], ["O", 0.7795, 0.424, 0.3113], ["O", 0.476, 0.0635, 0.6771], ["Sr", 0.3343, 0.6495, 0.587], ["O", 0.2827, 0.3857, 0.6628], ["O", 0.832, 0.6053, 0.5778], ["Si", 0.5582, 0.0421, 0.4183], ["O", 0.6312, 0.0209, 0.9187]]}, "run_times": ["r²SCAN and HSE06 on the channel's crystal in our DFT code (4 atoms): 11 s on 16 vCPUs (Intel Xeon).", "melt, quench and vibrations of the glass with PET-MAD, 6 runs (112 atoms): 2,653 to 2,902 s each on 4 vCPUs (AMD EPYC).", "r²SCAN relaxation of the glass in our DFT code, 6 runs (112 atoms): 242 to 534 s each on 16 vCPUs (AMD EPYC, Intel Xeon).", "levels of the glass in our DFT code, once with HSE06 and twice with dielectric-dependent PBE0, 6 runs (112 atoms): 227 to 497 s each on 16 vCPUs (AMD EPYC, Intel Xeon).", "melt and quench of the insulator on the channel with PET-MAD, 10 runs (289 atoms): 871 to 1,677 s each on 16 vCPUs (AMD EPYC, Intel Xeon).", "r²SCAN relaxation of the stack in our DFT code, 10 runs (379 atoms): 331 to 816 s each on 16 vCPUs (AMD EPYC, Intel Xeon)."]}